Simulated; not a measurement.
{"guest": "Cl", "face": "Pd(111)", "about": "Cl in place of Pd, from the face inwards. That bears on whether it gathers at the face of a growing film of Pd, or is buried in it.", "method": "Plane-wave PAW DFT in VASP 6.6.1, with its usual datasets at 450 eV. rev-vdW-DF2 made the structures, from the proposals of the learned potential PET-MAD. RPBE, BEEF-vdW and r²SCAN+rVV10 are single points on those, with all lengths scaled to each one's own lattice. The face is an ideal one, in a small cell with no other defect, and energies are electronic unless they say otherwise. The slab is Pd54, 11.3 Å thick with its lowest 18 atoms held, in a cell of 0.60 nm² by 24.8 Å. Its k-mesh is 3×3 for structures and 4×4 shifted for energies, which are extrapolated from a Gaussian smearing of 0.2 eV, and have a dipole correction. The slab's runs have no spin, and each state was tested for a magnet from one start in rev-vdW-DF2. Against rev-vdW-DF2's, lengths are +1.8% in RPBE, +1.8% in BEEF-vdW, -0.3% in r²SCAN+rVV10. The guest is counted from HCl less ½ H2, in the gas, and the atom that it replaces from solid Pd.", "search": "One Pd atom was replaced in each of 3 of its planes. At each site, PET-MAD relaxed 32 starts up to 1.5 Å off the site, and DFT the lowest one or two that stayed within 2.4 Å of it and left the other atoms on theirs. Any structure in which whole planes of the film had slid was set aside, even if lower, since these values are for the unfaulted film. The guest may be lower between the atoms, on top of the face, or where a neighbour has filled the site, none of which is sought here, and nor is any barrier.", "known_errors": ["Our check against measurements, mostly quoted ones, had only lone atoms in pure metals, with no halogen and only two on a lattice site. It added the interstitials' zero-point energies. For the deepest H's energy against the enthalpy of solution in the bulk, in 14 cases (H), rev-vdW-DF2 was off by a mean 0.11 eV (24% of their mean size), and by 21% in the changes between them, which met our mark. The first figure is 42% in RPBE, 52% in BEEF-vdW and 23% in r²SCAN+rVV10. For the face's state against the deepest, beside the enthalpy of segregation, in 15 cases (C, S, Si and H), rev-vdW-DF2 was off by a mean 0.29 eV (23% of their mean size), and by 56% in the changes between them, which missed our mark. The first figure is 25% in RPBE, 25% in BEEF-vdW and 30% in r²SCAN+rVV10. Those on a lattice site were off by 0.70 eV (50%) and 0.75 eV (79%), against measurements that we had marked beforehand as weak.", "In random samples, the differences between a case's states and tops moved by a mean 0.01 eV (1% of their mean size) and at most 0.10 eV, in 174 cases, with two more k-points each way in rev-vdW-DF2. Lone atoms' formation energies then moved by a mean 0.01 eV (1% of their mean size) and at most 0.14 eV, in 171 cases. The Bader charges' grid wasn't tested.", "Our DFT code, a second code with its own datasets, differed on the energies between states and tops by a mean 0.02 eV (1% of their mean size) and at most 0.14 eV, in 122 cases, and in r²SCAN+rVV10 by a mean 0.02 eV (1% of their mean size) and at most 0.15 eV, in 122 cases. It didn't repeat the formation energies.", "On lattice sites, a larger slab moved those differences in rev-vdW-DF2 by a mean 0.11 eV (13% of their mean size) and at most 0.53 eV, in 18 cases, and the formation energies by a mean 0.09 eV (5% of their mean size) and at most 0.59 eV, in 20 cases.", "Between the atoms, a larger slab moved those differences in rev-vdW-DF2 by a mean 0.08 eV (4% of their mean size) and at most 0.37 eV, in 9 cases, and the formation energies by a mean 0.05 eV (4% of their mean size) and at most 0.20 eV, in 9 cases.", "With three times the starts, on the same potential, 1 of 119 states and 1 of 15 tops were new or over 0.05 eV lower."], "sites": [{"site_under_the_outermost_atoms_Å": 0.0, "the_guest_lies": "beside or over the vacancy, rather than in it", "formation_energy_eV": {"rev-vdW-DF2": -0.12, "RPBE": 0.22, "BEEF-vdW": -0.07, "r²SCAN+rVV10": -0.23, "range": "0.45 eV, 281% of their mean size", "signs": "differ"}, "energy_over_that_at_4.5_Å_eV": {"rev-vdW-DF2": -2.17, "RPBE": -2.33, "BEEF-vdW": -2.11, "r²SCAN+rVV10": -2.35, "range": "0.24 eV, 11% of their mean size", "signs": "agree"}, "in_rev-vdW-DF2": {"move_off_the_site_Å": 2.05, "height_over_the_clean_face's_outermost_atoms_Å": 1.54, "nearest_neighbours_Å": {"Pd": [2.35, 2.35]}, "bader_charge_e": -0.35, "largest_move_of_a_film_atom_Å": 0.06, "it_and_its_neighbours_Å": "Cl 0.00 0.00 1.54; Pd 1.61 0.73 -0.01; Pd 0.18 -1.76 -0.01"}}, {"site_under_the_outermost_atoms_Å": 2.3, "the_guest_lies": "in the site", "formation_energy_eV": {"rev-vdW-DF2": 2.04, "RPBE": 2.56, "BEEF-vdW": 2.06, "r²SCAN+rVV10": 2.13, "range": "0.52 eV, 24% of their mean size", "signs": "agree"}, "energy_over_that_at_4.5_Å_eV": {"rev-vdW-DF2": -0.01, "RPBE": 0.01, "BEEF-vdW": 0.02, "r²SCAN+rVV10": 0.01, "range": "0.03 eV, of values near zero", "signs": "too near zero to tell"}, "in_rev-vdW-DF2": {"move_off_the_site_Å": 0.29, "height_over_the_clean_face's_outermost_atoms_Å": -2.55, "nearest_neighbours_Å": {"Pd": [2.56, 2.56, 2.58, 2.79, 2.79, 2.8, 2.8, 2.82, 2.82, 3.01, 3.04, 3.04]}, "bader_charge_e": -0.31, "largest_move_of_a_film_atom_Å": 0.05, "it_and_its_neighbours_Å": "Cl 0.00 0.00 -2.55; Pd -1.39 0.83 -4.53; Pd 0.02 -1.62 -4.54; Pd 1.43 0.82 -4.53; Pd -1.38 -2.40 -2.23; Pd -2.77 0.01 -2.23; Pd 1.41 -2.40 -2.23; Pd -1.37 2.42 -2.23; Pd 2.80 0.01 -2.23; Pd 1.41 2.42 -2.23; Pd -1.36 -0.78 0.02; Pd 1.41 -0.78 0.02; Pd 0.03 1.61 0.02"}}, {"site_under_the_outermost_atoms_Å": 4.5, "the_guest_lies": "in the site", "formation_energy_eV": {"rev-vdW-DF2": 2.04, "RPBE": 2.55, "BEEF-vdW": 2.04, "r²SCAN+rVV10": 2.12, "range": "0.51 eV, 23% of their mean size", "signs": "agree"}, "in_rev-vdW-DF2": {"move_off_the_site_Å": 0.26, "height_over_the_clean_face's_outermost_atoms_Å": -4.76, "nearest_neighbours_Å": {"Pd": [2.59, 2.59, 2.6, 2.79, 2.79, 2.8, 2.8, 2.8, 2.8, 3.0, 3.0, 3.01]}, "bader_charge_e": -0.32, "largest_move_of_a_film_atom_Å": 0.05, "it_and_its_neighbours_Å": "Cl 0.00 0.00 -4.76; Pd -1.40 0.82 -6.78; Pd 0.01 -1.62 -6.78; Pd 1.42 0.82 -6.78; Pd -2.78 0.00 -4.48; Pd -1.38 2.41 -4.48; Pd -1.39 -2.41 -4.48; Pd 1.39 2.41 -4.48; Pd 1.40 -2.41 -4.48; Pd 2.79 0.00 -4.48; Pd -1.38 -0.80 -2.22; Pd 0.00 1.59 -2.22; Pd 1.39 -0.80 -2.22"}}], "run_times": ["rev-vdW-DF2 single points on a crystal at several volumes in VASP (1 atoms): 374 s on 16 vCPUs (AMD EPYC).", "RPBE single points on a crystal at several volumes in VASP (1 atoms): 25 s on 16 vCPUs (AMD EPYC).", "BEEF-vdW single points on a crystal at several volumes in VASP (1 atoms): 225 s on 16 vCPUs (Intel Xeon).", "r²SCAN+rVV10 single points on a crystal at several volumes in VASP (1 atoms): 84 s on 16 vCPUs (AMD EPYC).", "a search with the learned potential PET-MAD, 4 runs (54 atoms): 33 to 75 s each on 16 vCPUs (AMD EPYC).", "rev-vdW-DF2 relaxation of a slab in VASP, with the learned potential PET-MAD choosing the steps, 7 runs (54 atoms): 638 to 2,067 s each on 16 vCPUs (AMD EPYC, Intel Xeon).", "rev-vdW-DF2 single point on a slab in VASP, with Bader's charges by critic2, 4 runs (54 atoms): 541 to 786 s each on 16 vCPUs (AMD EPYC, Intel Xeon).", "RPBE, BEEF-vdW and r²SCAN+rVV10 single points on a slab in VASP, 4 runs (54 atoms): 1,892 to 4,850 s each on 16 vCPUs (AMD EPYC, Intel Xeon).", "rev-vdW-DF2 test for spin in VASP, 4 runs (54 atoms): 1,573 to 2,008 s each on 16 vCPUs (AMD EPYC, Intel Xeon).", "rev-vdW-DF2 relaxation of a molecule, and its single points in four functionals, in VASP, 2 runs (2 atoms): 132 to 182 s each on 16 vCPUs (AMD EPYC)."]}